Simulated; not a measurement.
{"formula": "Sc5Ni", "space_group": "C2/m", "property": "plasma frequency and Fermi velocity", "method": {"name": "r²SCAN", "program": "The DFT code and BoltzTraP2 26.3.1", "known_error": "In our tests on 28 metals, its plasma frequencies missed the measured ones by 13% in the median and were mostly too high, most of all in the magnets Fe and FeSn, at 1.7 and 2.6 times the measured."}, "notes": ["BoltzTraP2 interpolated the bands from 468 irreducible k-points. The sums over the Fermi surface are at 300 K, without spin–orbit coupling. The plasma frequency is Drude's, unscreened. All electrons are taken to have one mean free path λ, which isn't calculated. Correlations that make electrons heavier are left out.", "These are the figures of the magnetic order that is given, and can change much with that order.", "The remaining notes are on the crystal's structure and ground state.", "r²SCAN can give a metal moments that are too large, or that the real one lacks, and can choose the wrong order."], "structure": {"cell": {"a": 11.075, "b": 3.31, "c": 7.71, "beta": 112.11}, "sites": [["Sc", "2a", 0, 0, 0], ["Sc", "4i", 0.3305, 0, 0.2089], ["Sc", "4i", 0.3668, 0, 0.6269], ["Ni", "2c", 0, 0, 0.5]], "relaxed_in": "r²SCAN", "starting_structure": "a calculated one from the Alexandria database"}, "values": {"plasma_frequency_eV": 2.64, "rms_fermi_velocity_1e5_m_per_s": 2.65, "resistivity_times_mean_free_path_1e-16_ohm_m2": 20.4, "lowest_plasma_frequency_eV": 2.13, "highest_plasma_frequency_eV": 3.11, "resistivity_times_mean_free_path_along_best_axis_1e-16_ohm_m2": 15.1, "resistivity_times_mean_free_path_along_worst_axis_1e-16_ohm_m2": 27.6, "spin_polarisation_of_current_percent": -4}, "ground_state": {"method": "r²SCAN", "program": "dft", "energy_above_hull_meV_per_atom": 65, "magnetic_order": "ferromagnetic"}, "notes_on_the_results": {"notes": ["The plasma frequency is 3.11 eV along b, 2.58 at 6° from a and 2.13 at 6° from the normal to the ab plane, with a root mean square of 2.64.", "The resistivity times λ is 15.1 × 10⁻¹⁶ Ω m² along b, 22.4 at 3° from a and 27.6 at 3° from the normal to the ab plane, with a harmonic mean of 20.4.", "The mean plasma frequency is 1.83 eV for the majority spin and 1.90 eV for the minority spin, which add in squares. In these sums the two spins have 0.55 and 0.28 states per eV and atom, with root-mean-square velocities of 2.25 and 3.31 × 10⁵ m/s. With one relaxation time, the current's spin polarisation is 4%, in favour of the minority spin."]}, "run_times": {"this_property": ["r²SCAN single point with band energies, 3 runs (6 atoms, 960 k-points, spin-polarised): from 37 s (bands at 168 k-points) to 42 s (bands at 320 k-points) on 16 vCPUs (AMD EPYC), summing to 2.0 min.", "BoltzTraP2, band interpolation and Boltzmann transport, 2 runs (6 atoms, 11 bands): 5 s (168 irreducible k-points) and 6 s (468 irreducible k-points) on 4 vCPUs (AMD EPYC).", "Together these used 33 vCPU-minutes."]}}